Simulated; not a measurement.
{"fragment": "cyclo[C(CH3)N(CH3)SiN(CH3)]", "formula": "SiC4H9N2", "face": "Ir(111)", "about": "Part of a network of reactions for the thermal atomic layer deposition of Ir on itself. The slab was cut from the crystal at rev-vdW-DF2's lattice (a = 3.859 Å), and is 11.1 Å thick, with its lowest 67% of atoms held. In rev-vdW-DF2's tests of this slab with Cl, CO and an adatom, a finer k-mesh than the energies' moved an energy of adsorption by up to 0.02 eV (1.0%), a wider cell (where the site was the same) by 0.05 eV (2.3%), and more held layers by 0.06 eV (2.9%), where the percentages are of those energies' mean size.", "method": "Plane-wave PAW DFT. rev-vdW-DF2 made the structures and vibrations, from starts that learned potentials proposed, and r²SCAN+rVV10, optB88-vdW and RPBE are single points on those structures. optB88-vdW is close kin to rev-vdW-DF2, so their agreement shows little, and RPBE has no dispersion, so it binds large fragments too weakly. A star marks what is adsorbed. Each fragment is alone in its cell on a clean face, where a film that grows is crowded and rough. Energies are electronic, with no zero-point energy unless they say so. The slab is Ir96, with its lowest 64 atoms held, in a cell of 1.03 nm² by 27.5 Å, with a dipole correction. Its k-mesh is 2×2 shifted for structures and 3×3 shifted for energies, which are extrapolated from a Gaussian smearing of 0.2 eV. Each energy had a search for lower electronic states. rev-vdW-DF2's also tested for a magnet, and the other methods have spin only where it found one. Free molecules and solids were relaxed in rev-vdW-DF2 too, in cells and meshes of their own, and each method has one cutoff for them and the slab. Atoms count as bonded within 1.22 times the sum of their covalent radii plus 0.1 Å, and hollows of different stacking aren't told apart. Wavenumbers are with the slab held still, so by the reduced mass the stretch of a bond to one of its atoms is too low, by up to about half where that atom is much the lighter.", "search": "The learned potential PET-MAD relaxed 112 starts, which were made by docking it at random sites. It then tried 96 changes to the lowest. Another learned potential relaxed 144 more starts. DFT relaxed 2 of the proposed structures.", "known_errors": ["Against 9 binding energies of H, O and small molecules on Ru, Rh and Ir, derived from measurements, the mean absolute error was 0.33 eV (29% of the mean size) in rev-vdW-DF2, 0.49 (43%) in r²SCAN+rVV10, 0.33 (29%) in optB88-vdW and 0.29 (25%) in RPBE. In rev-vdW-DF2, all of them were too strong. RPBE's error is mostly that of NH₃ and two alkanes, which it binds too weakly or not at all. In rev-vdW-DF2, 7 differences between them of over 0.2 eV (0.61 on average) were 25% off, and 100% had the right sign. So rev-vdW-DF2 missed our pass mark (0.2 eV and 25%, with differences under 50% off and 85% right in sign). Trends between faces are barely tested. No measured case had a halogen, a precursor or a large ligand, or was on Mo or a compound.", "A random 75 early fragments were searched again, about three times as hard and from another seed. In rev-vdW-DF2 that found a state over 0.1 eV lower (3% of a mean formation energy) in 6 of them, by at most 0.8 eV. The larger ones among them had had about 50 to 65 starts on PET-MAD, where later ones have 112."], "first_starts_that_became_something_else_on_PET-MAD": {"[CH3][N]1[Si]2[N]([CH3])[C]12[CH3]*": 33, "SiN(C(CH3)(NCH3))(CH3)*": 23, "cyclo[C(CH3)(NCH3)N(CH3)Si]*": 12}, "formation_energy_eV": {"reaction": "4 CH4(g) + 2 NH3(g) + SiH4(g) → cyclo[C(CH3)N(CH3)SiN(CH3)]* + 8.5 H2(g)", "rev-vdW-DF2": 1.47, "r²SCAN+rVV10": 1.73, "optB88-vdW": 1.58, "RPBE": 4.45, "range": "2.98 eV, 129% of their mean size (0.26 eV without RPBE)", "signs": "agree"}, "in_rev-vdW-DF2": {"bonded": "C to 1 Ir; N to 1 Ir (×2); Si to 3 Ir", "bonds_to_the_slab_Å": {"C5–Ir(s)": [2.15], "N6–Ir(s)": [2.12], "Si11–Ir(s)": [2.33, 2.68, 2.69], "N12–Ir(s)": [2.12]}, "own_bonds_Å": {"C1–C5": 1.51, "C5–N6": 1.51, "N6–C7": 1.47, "N6–Si11": 1.87, "C5–N12": 1.51, "Si11–N12": 1.87, "N12–C13": 1.47}, "bader_charge_e": 0.39, "bader_charges_e": {"C1": 0.03, "C5": 0.4, "N6": -1.23, "C7": 0.32, "Si11": 1.54, "N12": -1.23, "C13": 0.32}, "work_function_eV": {"clean": 5.75, "with_it": 4.17}, "d_band_centre_of_the_bonded_atoms_when_clean_eV": -2.13, "largest_move_of_a_slab_atom_Å": 0.17, "wavenumbers_cm-1": "85 116 125 178 199 223 257 266 274 303 308 334 351 363 454 477 578 584 656 703 735 1013 1024 1079 1087 1095 1111 1134 1140 1184 1346 1384 1390 1409 1413 1422 1423 1433 1440 2902 2905 2909 2974 2974 3010 3016 3016 3038", "structure_Å": "C1 0.00 0.00 3.25; H2 -0.89 -0.65 3.19; H3 0.88 -0.65 3.19; H4 0.00 0.51 4.23; C5 0.00 0.97 2.10; N6 1.13 1.98 2.10; C7 2.29 1.76 2.96; H8 1.99 1.70 4.02; H9 2.99 2.60 2.83; H10 2.81 0.83 2.67; Si11 0.00 3.47 2.02; N12 -1.12 1.98 2.11; C13 -2.29 1.77 2.97; H14 -2.98 2.61 2.83; H15 -2.81 0.84 2.67; H16 -1.98 1.70 4.02; Ir(s) 0.00 0.04 0.17; Ir(s) 1.44 2.35 0.04; Ir(s) -0.01 4.80 0.11; Ir(s) -1.45 2.36 0.05"}, "run_times": ["a search for a fragment's poses with the learned potential PET-MAD (112 atoms): 978 s on 16 vCPUs (Intel Xeon).", "relaxations with a learned potential, and not DFT (112 atoms): 25 s on one shared H100.", "rev-vdW-DF2 relaxation of a slab, 3 runs (96 to 112 atoms): 58 to 179 s each on 16 vCPUs (AMD EPYC).", "rev-vdW-DF2 single point on a slab, with a search for lower electronic states, 3 runs (96 to 112 atoms): 30 to 819 s each on 16 vCPUs (AMD EPYC, Intel Xeon).", "r²SCAN+rVV10 single point on a slab, with a search for lower electronic states, 2 runs (96 to 112 atoms): 206 to 391 s each on 16 vCPUs (AMD EPYC).", "optB88-vdW single point on a slab, with a search for lower electronic states, 2 runs (96 to 112 atoms): 52 to 99 s each on 16 vCPUs (AMD EPYC).", "RPBE single point on a slab, with a search for lower electronic states, 2 runs (96 to 112 atoms): 39 to 61 s each on 16 vCPUs (AMD EPYC).", "rev-vdW-DF2 force constants of an adsorbate by finite differences in the DFT code, 3 runs (112 atoms): 603 to 1,012 s each on 16 vCPUs (AMD EPYC, Intel Xeon)."]}